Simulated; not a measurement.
{"formula": "Cs2NaLiTe2", "space_group": "Ibam", "property": "relaxed structure and formation energy", "method": {"name": "r²SCAN+rVV10", "program": "dft"}, "notes": ["A learned potential took the relaxation's first steps, and DFT finished it. No distortion of lower symmetry was looked for, except any that an order of spins or orbitals brings, so the crystal may be unstable against one.", "The values with spin–orbit coupling rest on a further run, with no atom moved. All the others leave it out.", "The hull is built from a list of measured and predicted phases of these elements, in the same method. Most of those were relaxed by a learned potential and then loosely by DFT, which in a few left the potential's cell as it was.", "The formation energy is relative to bcc Cs, bcc Na, bcc Li and trigonal Te.", "Our list of phases has no other structure of this formula, so none was compared.", "The gap in r²SCAN+rVV10 is typically 20 to 30% too narrow, by our tests.", "With spin–orbit coupling a gap in r²SCAN+rVV10 is usually too narrow, so it needn't be nearer the real one than the gap without."], "values": {"formation_energy_eV_per_atom": -1.25, "energy_above_hull_meV_per_atom": 6, "cohesive_energy_eV_per_atom": 2.8, "band_gap_eV": 2.67, "gap_is_direct": false, "least_direct_gap_eV": 2.76, "density_g_per_cm3": 4.12, "volume_Å3_per_atom": 37.01, "magnetic_order": "none", "formation_energy_with_spin_orbit_eV_per_atom": -1.245, "band_gap_with_spin_orbit_eV": 2.42, "least_direct_gap_with_spin_orbit_eV": 2.52, "dimensions_of_bonding": 3, "is_polar": false, "nearest_neighbours_Å": {"Li–Te": 2.93, "Na–Te": 3.1, "Cs–Te": 3.79}, "neighbours": {"Cs": "5 Te at 3.79 to 3.98 Å, 2 Na at 3.83 Å and 2 Li at 3.87 Å [1 more Te at 4.41 Å]", "Na": "4 Te at 3.10 Å [NaTe₄ tetrahedron, angles 101 to 120°]", "Li": "4 Te at 2.93 Å [LiTe₄ tetrahedron, angles 103 to 116°]", "Te": "2 Li at 2.93 Å, 2 Na at 3.10 Å and 5 Cs at 3.79 to 3.98 Å"}, "shortest_distances_of_other_pairs_Å": {"Na–Na": 3.65, "Li–Li": 3.65, "Na–Li": 3.66}, "lowest_mixture_of_other_formulas": [{"formula": "CsLiTe", "space_group": "P4/nmm", "share_of_atoms": 0.5, "formation_energy_eV_per_atom": -1.271, "structure_is_by_analogy": true}, {"formula": "CsNaTe", "space_group": "P4/nmm", "share_of_atoms": 0.5, "formation_energy_eV_per_atom": -1.241, "structure_is_from": "the Materials Project"}], "energy_above_that_mixture_meV_per_atom": 6}, "structure": {"cell": {"a": 7.324, "b": 16.633, "c": 7.291}, "sites": [["Cs", "8j", 0.2448, 0.1715, 0], ["Na", "4a", 0, 0, 0.25], ["Li", "4b", 0.5, 0, 0.25], ["Te", "8j", 0.2312, 0.4065, 0]], "relaxed_in": "r²SCAN+rVV10", "before_relaxation": {"source": "a calculated one from the Alexandria database", "space_group": "Ibam", "cell": {"a": 7.434, "b": 16.932, "c": 7.388}, "sites": [["Cs", "8j", 0.2473, 0.1691, 0], ["Na", "4a", 0, 0, 0.25], ["Li", "4b", 0.5, 0, 0.25], ["Te", "8j", 0.2303, 0.4068, 0]]}}, "notes_on_the_results": {"notes": ["Through its 4 Te, Na shares edges with 2 Na and 2 Li, and corners with 4 Li. Through its 4 Te, Li shares edges with 2 Na and 2 Li, and corners with 4 Na. That count leaves out Cs.", "No moments survive from a start with parallel spins.", "The band gap is indirect, from the zone-boundary point k = (0, 1, 0) to Γ. The least direct gap lies at Γ. Here k is in the reciprocal axes of the conventional cell."], "on_the_method": {"known_error": "On compounds with a large volume per atom in our tests, it missed measured formation enthalpies by 0.06 eV per atom and volumes by 1.7% on average. Its competing phases and elements may have used any of our builds. Put on one zero, their energies agreed within 0.13 meV per atom in nine of ten, but about one magnetic run in fifty ended in another state."}}, "run_times": {"relaxation_and_ground_state": ["The learned potential PET-MAD, first guess at the structure, which DFT may not use (12 atoms): 15 s on 4 vCPUs (AMD EPYC).", "r²SCAN+rVV10 single point, 2 runs (12 atoms): 14 s (16 k-points) and 19 s (24 k-points, spin-polarised) on 4 vCPUs (Intel Xeon).", "r²SCAN+rVV10 relaxation, 2 runs (12 atoms): 8 s (96 k-points, 2 steps) and 11 s (24 k-points, 6 steps) on 16 vCPUs (Intel Xeon).", "r²SCAN+rVV10 single point with band energies (12 atoms, 24 k-points, bands at 30 k-points): 16 s on 16 vCPUs (Intel Xeon).", "r²SCAN+rVV10 single point with band energies (12 atoms, 24 k-points, bands at 8 k-points): 13 s on 4 vCPUs (Intel Xeon).", "r²SCAN+rVV10+SOC single point with band energies, 2 runs (12 atoms, 16 k-points): 17 s (bands at 11 k-points) and 19 s (with a search for the band edges over many further k-points) on 16 vCPUs (Intel Xeon).", "Together these used 23 vCPU-minutes."]}}